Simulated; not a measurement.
{"formula": "La2AuIn3", "space_group": "Pmm2", "property": "Bader charges", "method": {"name": "r²SCAN, with Bader's analysis of the density", "program": "our DFT code", "known_error": "In our tests on over 100 crystals, our DFT code's and VASP's mean charges of an element differed by 0.01 e in the median, and by about 0.3 e at most, in perchlorates, where our DFT code's match a calculation with all the electrons."}, "notes": ["Sites are numbered by element in the order of the structure's list, and are given only where an element's atoms differ by 0.05 e or more.", "A Bader charge is not an oxidation state: in a salt it's usually smaller, and in an alloy it also counts how the atoms share the space.", "Our own script averages the atoms' charges, and gives any maximum of the density on a bond between two like atoms of a non-metal or metalloid to those atoms.", "Electrons between the atoms, as in an electride, count as an atom's unless the density has a maximum there.", "The values leave out spin–orbit coupling."], "caution": "The crystal's structure or ground state is in some doubt; see the notes after the results.", "values": {"mean_charges_e": {"La": 1.42, "Au": -1.22, "In": -0.54}, "charges_of_unlike_sites_e": {"La1": 1.39, "La2": 1.45, "In1": -0.49, "In2": -0.42, "In3": -0.7}, "mean_basin_volumes_Å3": {"La": 24.5, "Au": 29.4, "In": 28.5}}, "structure": {"cell": {"a": 3.932, "b": 4.902, "c": 8.506}, "sites": [["La", "1a", 0, 0, 0], ["La", "1b", 0, 0.5, 0.4787], ["Au", "1c", 0.5, 0, 0.3192], ["In", "1c", 0.5, 0, 0.6472], ["In", "1d", 0.5, 0.5, 0.1603], ["In", "1d", 0.5, 0.5, 0.8218]], "relaxed_in": "r²SCAN", "starting_structure": "a calculated one from the Alexandria database"}, "ground_state": {"method": "r²SCAN", "program": "our DFT code", "energy_above_hull_meV_per_atom": 25, "magnetic_order": "ferromagnetic", "kind_of_order_is_decided_in_this_method": false}, "notes_on_the_results": {"notes": ["The remaining notes are on the crystal's structure and ground state.", "The magnetic order is undecided, since a rougher run with opposed spins, which are slight within the atomic spheres, ended near or below parallel spins and wasn't followed up. DFT often gives a metal weak moments that the real one lacks, so this one's may not be real."]}, "run_times": {"this_property": ["Our DFT code, r²SCAN single point with Bader charges (6 atoms, 504 k-points, spin-polarised): 2.1 min on 4 vCPUs (AMD EPYC)."]}}